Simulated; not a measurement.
{"formula": "WCrNiIr", "space_group": "Pmmm", "property": "magnetocrystalline anisotropy and orbital moments", "method": {"name": "r²SCAN with spin–orbit coupling, in the projected form, by second variation, summed by tetrahedra", "program": "dft", "known_error": "On 20 ferromagnetic metals in our tests, given their measured structures and orders, it had the measured easy direction for 16 and the anisotropy constant within a factor of two for 10, but another order can reverse its sign. r²SCAN has no unique form for spins that can tilt. On 60 random magnets with small cells, in the DFT code but with smearing, older PAW data and coarser k-meshes, the spin–orbit part in its multicollinear form, which we trust less, differed from the projected form's by a median of 21%, and had the other sign for 6. In the projected form, second variation came within 10% of self-consistent runs for 56 of the 58 of those that had both."}, "notes": ["The anisotropy field is 2K/M, the magnetic hardness is √(K/μ₀M²), and the bound on the energy product is for a coercivity as large as that field.", "With so heavy an element, second variation can be a third off a self-consistent result.", "The anisotropy is for 0 K, and includes the dipolar energy. We haven't tested the orbital moments against measurements.", "The remaining notes are on the crystal's structure and ground state.", "r²SCAN puts the magnetic metals Cr, Fe and Co too low in energy beside many of their compounds, so one that has been made can seem unstable, most of all where that element is among its competing phases.", "r²SCAN can give a metal moments that are too large, or that the real one lacks, and can choose the wrong order."], "values": {"anisotropy_constant_MJ_per_m3": 2.47, "anisotropy_energy_meV_per_magnetic_atom": 0.81, "easy_axis": "b", "hard_axis": "c", "direction_is_clear_of_the_k_point_error": true, "anisotropy_field_T": 28, "magnetic_hardness_parameter": 7.97, "bound_on_the_energy_product_kJ_per_m3": 10, "spin_magnetisation_T": 0.22, "orbital_moments_μB": {"spins along b": {"W": -0.023, "Cr": 0.018, "Ni": 0.024, "Ir": 0.017}, "spins along a": {"W": -0.032, "Cr": -0.026, "Ni": 0.023, "Ir": 0.001}}}, "structure": {"cell": {"a": 3.696, "b": 3.699, "c": 3.834}, "sites": [["W", "1a", 0, 0, 0], ["Cr", "1f", 0.5, 0.5, 0], ["Ni", "1d", 0.5, 0, 0.5], ["Ir", "1g", 0, 0.5, 0.5]], "relaxed_in": "r²SCAN", "starting_structure": "a calculated one from the Alexandria database"}, "ground_state": {"method": "r²SCAN", "program": "dft", "energy_above_hull_meV_per_atom": 101, "magnetic_order": "ferromagnetic"}, "notes_on_the_results": {"notes": ["Spin–orbit coupling is added to the collinear state by second variation. In r²SCAN the spin moments within atomic spheres are W −0.41, Cr 1.69, Ni −0.21, Ir −0.05 μB. The magnetic atoms are taken to be those of Cr.", "The easiest direction is b. Spins along a cost 0.81 meV per magnetic atom more, and along c, the hardest, 2.33. The barrier between the first two is K = 2.47 MJ/m³, to within about 0.29 from the k-points and how they are summed.", "In meV per magnetic atom, the energy along a less that along b is made of +0.81 from spin–orbit coupling in second variation with smearing, +0.01 from removing the smearing and +0.00 from the dipolar fields between the atoms (without a sample's shape). Half the change in each element's spin–orbit energy is W −0.22, Cr −0.24, Ni +0.11, Ir +1.00. That splits what two elements cause together equally between them, and would add up to the first part if second order were exact.", "Orbital moments are means over a site's atoms, projected on orthogonalised (Löwdin) atomic orbitals, in second variation, and positive where parallel to the atom's spin.", "The dipolar part is summed over the spin density of the run without spin–orbit coupling. It leaves out each atom's field on itself, taking an atom to be all the points that lie nearest to it. With touching spheres as the atoms, it would be −0.01 meV per magnetic atom, in place of +0.00.", "In its projected form, r²SCAN sees the spin density only along the direction that is being tested, so a tilt of the spins away from that direction has no exchange field.", "The finest k-mesh has 18,522 points. The directions' energies are summed on it by tetrahedra, which have no smearing but converge more slowly with the k-mesh. The density, the spin and orbital moments and the elements' shares have a Gaussian smearing of 0.1 eV. The PAW data and the cutoff, of 627 eV, are the defaults of the DFT code."]}, "run_times": {"this_property": ["r²SCAN single point (4 atoms, 686 k-points, spin-polarised): 21 s on 4 vCPUs (Intel Xeon).", "NumPy and SciPy, dipolar sum over the spin density: 2 s on 4 vCPUs (Intel Xeon).", "r²SCAN single point with force-theorem magnetic anisotropy, continued from the converged state, 2 runs (4 atoms, 686 k-points, spin-polarised): 2.7 min (5,488-point k-mesh for the non-self-consistent bands) and 5.8 min (18,522-point k-mesh for the non-self-consistent bands) on 4 vCPUs (Intel Xeon).", "Together these used 35 vCPU-minutes."]}}